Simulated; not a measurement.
{"formula": "Zr3RhPt2ZnIn2", "space_group": "Amm2", "property": "relaxed structure and formation energy", "method": {"name": "r²SCAN", "program": "dft", "known_error": "On alloys and other crystals with few anions or none in our tests, it missed measured formation enthalpies by 0.05 eV per atom and volumes by 1.5% on average. Its competing phases and elements may have used any of our builds. Put on one zero, their energies agreed within 0.13 meV per atom in nine of ten, but about one magnetic run in fifty ended in another state."}, "notes": ["A learned potential took the relaxation's first steps, and DFT finished it. No distortion of lower symmetry was looked for, except any that an order of spins or orbitals brings, so the crystal may be unstable against one.", "The values with spin–orbit coupling rest on a further run, with no atom moved. All the others leave it out.", "The hull is built from a list of measured and predicted phases of these elements, in the same method. Most of those were relaxed by a learned potential and then loosely by DFT, which in a few left the potential's cell as it was.", "In our tests the cohesive energies of 22 transition metals missed by 0.4 eV per atom on average, and a compound carries its elements' errors in proportion.", "The states at the Fermi level are averaged over about 0.1 eV.", "A label such as Zr1 counts that element's sites, in the structure's order.", "Our list of phases has no other structure of this formula, so none was compared."], "structure": {"cell": {"a": 3.462, "b": 12.884, "c": 7.502}, "sites": [["Zr", "2a", 0, 0, 0], ["Zr", "4d", 0, 0.1885, 0.3835], ["Rh", "2a", 0, 0, 0.5634], ["Pt", "4e", 0.5, 0.1659, 0.0925], ["Zn", "2b", 0.5, 0, 0.3107], ["In", "4e", 0.5, 0.131, 0.725]], "relaxed_in": "r²SCAN", "before_relaxation": {"source": "a calculated one from the Open Quantum Materials Database", "space_group": "Amm2", "cell": {"a": 3.478, "b": 12.991, "c": 7.564}, "sites": [["Zr", "2a", 0, 0, 0], ["Zr", "4d", 0, 0.188, 0.3852], ["Rh", "2a", 0, 0, 0.5659], ["Pt", "4e", 0.5, 0.1659, 0.0943], ["Zn", "2b", 0.5, 0, 0.3111], ["In", "4e", 0.5, 0.1316, 0.7277]]}}, "values": {"formation_energy_eV_per_atom": -0.852, "energy_above_hull_meV_per_atom": 13, "cohesive_energy_eV_per_atom": 5.31, "band_gap_eV": 0.0, "states_at_fermi_level_per_eV_per_atom": 0.6, "unenhanced_sommerfeld_coefficient_mJ_per_K2_per_mol_of_atoms": 1.42, "density_g_per_cm3": 10.54, "volume_Å3_per_atom": 18.59, "magnetic_order": "none", "formation_energy_with_spin_orbit_eV_per_atom": -0.852, "band_gap_with_spin_orbit_eV": 0.0, "states_at_fermi_level_with_spin_orbit_per_eV_per_atom": 0.56, "dimensions_of_bonding": 3, "is_polar": true, "nearest_neighbours_Å": {"Rh–Zn": 2.57, "Pt–Zn": 2.69, "Rh–In": 2.7, "Zr–Rh": 2.78, "Zr–Pt": 2.8}, "neighbours": {"Zr1": "4 Pt at 2.84 Å, 2 Zn at 2.90 Å, 4 In at 3.18 Å, 1 Rh at 3.28 Å and 2 Zr at 3.46 Å", "Zr2": "1 Rh at 2.78 Å, 4 Pt (2 at 2.80 and 2 at 2.99 Å), 2 Zn at 3.03 Å, 4 In (2 at 3.13 and 2 at 3.18 Å) and 2 Zr at 3.46 Å", "Rh": "2 Zn at 2.57 Å, 4 In at 2.70 Å and 3 Zr (2 at 2.78 and 1 at 3.28 Å)", "Pt": "1 Zn at 2.69 Å, 2 In at 2.79 and 2.80 Å and 6 Zr (2 at 2.80, 2 at 2.84 and 2 at 2.99 Å)", "Zn": "2 Rh at 2.57 Å, 2 Pt at 2.69 Å and 6 Zr (2 at 2.90 and 4 at 3.03 Å)", "In": "2 Rh at 2.70 Å, 2 Pt at 2.79 and 2.80 Å, 6 Zr (2 at 3.13 and 4 at 3.18 Å) and 3 In (1 at 3.38 and 2 at 3.46 Å)"}, "shortest_distances_of_other_pairs_Å": {"Rh–Rh": 3.46, "Pt–Pt": 3.46, "Zn–Zn": 3.46, "Zn–In": 3.54}, "lowest_mixture_of_other_formulas": [{"formula": "ZrPtIn", "space_group": "P-62c", "share_of_atoms": 0.417, "formation_energy_eV_per_atom": -0.932, "structure_is_by_analogy": true}, {"formula": "ZrPtZn", "space_group": "Cmcm", "share_of_atoms": 0.25, "formation_energy_eV_per_atom": -0.914, "structure_is_from": "Alexandria"}, {"formula": "Zr3Rh2In3", "space_group": "P-62m", "share_of_atoms": 0.222, "formation_energy_eV_per_atom": -0.697, "structure_is_by_analogy": true}, {"formula": "ZrRh2Zn", "space_group": "Fm-3m", "share_of_atoms": 0.111, "formation_energy_eV_per_atom": -0.848, "structure_is_from": "the Materials Project"}], "energy_above_that_mixture_meV_per_atom": 13}, "notes_on_the_results": {"notes": ["The formation energy is relative to ω-Zr (lower in r²SCAN than its usual form), fcc Rh, fcc Pt, hcp Zn and tetragonal In.", "No lower state came from starting with parallel spins."]}, "run_times": {"relaxation_and_ground_state": ["The learned potential PET-MAD, first guess at the structure, which DFT may not use (9 atoms): 10 s on 4 vCPUs (AMD EPYC).", "r²SCAN single point, 5 runs (9 atoms): from 13 s (180 k-points, light settings) to 38 s (528 k-points) on 4 vCPUs (AMD EPYC), summing to 1.8 min.", "r²SCAN relaxation, 2 runs (9 atoms, 5 steps): 13 s (210 k-points) and 24 s (528 k-points) on 16 vCPUs (AMD EPYC).", "r²SCAN single point with band energies (9 atoms, 252 k-points, bands at 215 k-points): 15 s on 16 vCPUs (AMD EPYC).", "r²SCAN single point with density of states (9 atoms, 144 k-points, 1,152-point k-mesh for the density of states): 13 s on 16 vCPUs (AMD EPYC).", "r²SCAN+SOC single point with density of states (9 atoms, 144 k-points, 1,152-point k-mesh for the density of states): 46 s on 16 vCPUs (AMD EPYC).", "Together these used 38 vCPU-minutes."]}}